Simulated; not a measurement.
{"material": "amorphous Ge₁₄Sb₆Te₈₀", "family": "selector and phase-change alloys", "design": {"base": "Te", "second": "Sb", "second_percent": 6, "third": "Ge", "third_percent": 14, "fourth": null, "fourth_percent": 0}, "nominal_atomic_percent": {"Ge": 14.0, "Sb": 6.0, "Te": 80.0}, "method": "One cell of this glass, which learned potentials quenched from the melt and DFT then relaxed. One cell's values scatter about the glass's. The melts were cooled under a load, which was chosen to bring six trial glasses near their measured densities. So fast a quench leaves more disorder than a real glass has, and the composition may really crystallise or unmix. VASP then calculated the cells in r²SCAN+rVV10 at one k-point, without spin. A cell counts as relaxed if no force is over 0.15 eV/Å. A learned potential proposes how the ions follow a strain or a field, and directions in which it slides are pinned. That can leave one cell's modulus a fifth too high. The moduli are Voigt's averages, an upper bound. Neighbours are counted within 0.4 Å of the sum of their covalent radii but not across four-membered rings, and their means are over the atoms. The mean bond length averages each kind of bond's median. The formation energy is from the elements' crystals and molecules, whose runs had their own cutoff and k-meshes, with no correction. The electrons' responses are plain r²SCAN's. The spectrum is of independent electrons on a finer mesh, with the empty bands raised by HSE06's shift. Tauc's line is fitted where α is 100,000 to 400,000 per cm. The index is at 1550 nm, from that spectrum alone. The index leaves out the defects' absorption, below the Tauc gap or under 0.25 eV in r²SCAN. A nearly gapless cell's index can be a fifth from the others'.", "check_against_measurements": {"summary": "Against measurements on chalcogenide films and glasses, this method's mean error, and its root-mean-square error in a change, were: density 3% low and 4% (32 cases, and 1 with no value); Young's modulus 14% low and 20% (32 cases); index 7% high and 11% (18 cases); dielectric constant κ 4% high and 24% (8 cases, and 2 with no value); Tauc gap 22% low and 29% (27 cases). Over amorphous materials of all sorts, they were 1% high and 2% for 50 bond lengths, and 1% high and 13% for 53 coordination numbers. Between like materials the Tauc gap did no better than predicting no change. There were too few cases to judge dielectric constant κ. No formation energy or thermal conductivity was compared.", "properties": {"density": {"bar": "met", "least_change_taken_as_resolved": "10%"}, "Young's modulus": {"bar": "missed, with an error in a change of 20%, against a bar of 13% and 44% for predicting no change", "least_change_taken_as_resolved": "22%"}, "refractive index": {"bar": "missed, with an error in a change of 11%, against a bar of 3.5% and 22% for predicting no change", "least_change_taken_as_resolved": "13%"}, "mean bond length": {"bar": "missed, with an error in a change of 2.7% among films, against a bar of 2% and 22% for predicting no change", "least_change_taken_as_resolved": "4%"}, "mean coordination number": {"bar": "missed, with an error in a change of 13% (15% among films), against a bar of 10% and 69% for predicting no change", "least_change_taken_as_resolved": "17%"}}, "failed": {"Tauc gap, between like materials": "an error in a change of 29%, against a bar of 9% and 24% for predicting no change"}}, "atoms_in_the_cell": {"Ge": 14, "Sb": 6, "Te": 80}, "density_g_per_cm3": 5.629, "youngs_modulus_gpa": 15.497, "mean_coordination": 2.52, "mean_bond_length_angstrom": 2.78, "formation_energy_ev_per_atom": 0.079, "refractive_index": 4.926, "tauc_gap_ev": 0.552, "bulk_modulus_gpa": 15.284, "shear_modulus_gpa": 5.822, "hse06_gap_between_levels_at_gamma_ev": 0.359, "failures": ["It gave no response to a field. Its gap in r²SCAN is under 0.25 eV, which is too narrow for a finite field."], "structure_from_the_learned_potential": {"cubic_cell_side_angstrom": 15.113, "positions_angstrom": {"Ge": [[1.035, 1.093, 13.34], [13.608, 8.847, 9.356], [12.781, 12.503, 5.923], [2.934, 9.274, 11.862], [3.797, 2.684, 10.836], [9.94, 8.995, 2.224], [7.421, 6.965, 5.069], [6.745, 12.089, 1.601], [14.474, 7.769, 13.743], [13.04, 14.902, 10.641], [12.59, 6.1, 11.042], [13.496, 7.062, 3.768], [13.116, 3.668, 4.911], [1.687, 11.417, 0.123]], "Sb": [[9.468, 5.567, 3.909], [8.017, 13.374, 12.793], [14.852, 10.394, 3.006], [13.782, 13.866, 15.079], [10.756, 5.846, 15.072], [10.466, 14.924, 8.089]], "Te": [[8.165, 11.04, 3.534], [8.664, 11.287, 10.988], [11.015, 4.224, 10.162], [7.049, 6.787, 9.104], [12.825, 4.733, 2.546], [11.91, 13.888, 2.109], [1.505, 3.224, 11.989], [3.059, 0.325, 5.328], [2.055, 14.896, 9.849], [14.888, 10.574, 10.839], [12.259, 8.128, 0.84], [5.652, 4.734, 13.704], [10.997, 12.653, 13.318], [4.947, 2.977, 2.702], [2.098, 9.818, 9.424], [11.389, 14.901, 5.288], [6.532, 0.056, 9.023], [5.471, 8.587, 11.757], [5.345, 13.808, 11.451], [11.214, 1.714, 1.255], [14.77, 6.506, 9.656], [5.367, 11.069, 5.964], [7.258, 14.547, 0.979], [1.347, 13.854, 1.157], [13.442, 1.936, 9.227], [4.257, 12.253, 2.43], [8.875, 0.43, 10.891], [0.874, 12.754, 4.222], [3.257, 0.05, 14.354], [0.111, 14.068, 11.939], [4.46, 6.266, 2.759], [4.286, 8.765, 7.09], [3.154, 6.582, 14.859], [1.664, 2.649, 4.427], [11.1, 5.809, 7.689], [8.438, 6.726, 1.514], [14.513, 5.609, 5.995], [1.938, 8.632, 5.588], [9.615, 2.973, 14.035], [5.721, 5.086, 5.713], [11.392, 0.283, 12.623], [4.567, 5.201, 10.698], [5.313, 1.356, 12.591], [14.502, 1.798, 0.106], [6.075, 10.74, 10.091], [14.252, 10.851, 0.127], [6.076, 8.586, 3.441], [7.383, 4.367, 7.777], [8.06, 4.662, 12.205], [1.613, 3.372, 7.869], [6.997, 10.747, 14.475], [1.758, 6.947, 12.414], [8.669, 12.728, 7.503], [12.223, 12.909, 9.157], [0.661, 7.238, 0.948], [3.164, 5.679, 8.289], [3.921, 1.712, 8.33], [10.837, 10.895, 6.972], [2.903, 9.852, 1.797], [2.238, 2.662, 1.691], [7.68, 1.267, 6.619], [2.071, 6.043, 4.487], [7.331, 3.071, 0.764], [5.266, 0.152, 3.089], [13.397, 5.241, 13.347], [9.722, 9.969, 14.717], [1.266, 11.72, 6.885], [8.117, 8.438, 7.136], [11.339, 8.374, 10.6], [9.13, 7.212, 13.076], [14.008, 1.186, 4.784], [0.22, 0.415, 7.771], [13.642, 9.501, 6.825], [12.175, 11.292, 3.437], [3.002, 11.681, 13.029], [7.539, 13.939, 5.174], [11.106, 7.619, 4.984], [10.875, 3.467, 6.268], [3.799, 12.91, 7.303], [9.061, 2.125, 2.913]]}}, "structure_relaxed_by_dft": {"cubic_cell_side_angstrom": 15.221, "positions_angstrom": {"Ge": [[1.028, 1.188, 13.348], [13.818, 8.954, 9.532], [12.831, 12.551, 5.689], [3.322, 9.711, 12.036], [3.737, 2.761, 10.888], [10.118, 9.238, 2.408], [7.65, 6.98, 5.194], [6.718, 12.101, 1.702], [14.541, 7.844, 14.196], [13.153, 14.963, 10.812], [12.799, 6.176, 11.166], [13.611, 7.096, 3.839], [13.211, 3.639, 4.956], [1.761, 11.583, 0.183]], "Sb": [[9.721, 5.672, 3.969], [7.524, 13.584, 12.476], [14.838, 10.395, 2.987], [13.924, 14.197, 15.175], [10.859, 5.928, 15.167], [10.708, 15.004, 8.132]], "Te": [[8.092, 10.904, 3.661], [9.293, 11.702, 11.471], [11.2, 4.315, 10.273], [6.855, 6.633, 9.19], [12.826, 4.784, 2.619], [11.732, 14.229, 1.8], [1.439, 3.335, 12.003], [3.08, 0.055, 5.462], [2.126, 15.079, 9.851], [15.078, 10.772, 10.946], [12.424, 8.126, 0.944], [5.604, 5.145, 13.686], [10.673, 12.895, 13.625], [4.94, 2.932, 2.83], [2.252, 10.141, 9.656], [11.467, 15.003, 5.315], [6.385, 0.021, 8.824], [5.807, 8.856, 11.729], [5.315, 12.849, 10.803], [11.198, 1.851, 1.273], [14.967, 6.627, 9.776], [5.08, 10.879, 5.709], [7.574, 14.518, 1.305], [1.291, 13.974, 1.287], [13.568, 1.841, 9.291], [4.236, 12.519, 2.525], [8.517, 0.505, 10.698], [0.794, 12.786, 4.208], [3.368, 0.463, 14.43], [0.166, 14.189, 12.086], [4.527, 6.103, 2.941], [4.088, 8.683, 7.086], [3.263, 6.848, 15.128], [1.681, 2.583, 4.572], [11.174, 5.762, 7.816], [8.65, 6.862, 1.627], [14.604, 5.558, 6.071], [1.834, 8.473, 5.517], [9.506, 3.065, 14.099], [6.099, 4.888, 5.621], [11.327, 0.355, 12.565], [4.432, 5.296, 10.856], [5.189, 1.237, 12.465], [14.568, 1.831, 0.027], [6.459, 10.588, 9.616], [14.488, 10.812, 0.134], [6.182, 8.49, 3.526], [7.536, 4.254, 7.93], [8.114, 4.831, 12.251], [1.429, 3.348, 7.881], [6.94, 10.635, 14.786], [1.978, 7.575, 12.715], [8.84, 12.849, 7.633], [12.466, 12.979, 9.204], [0.659, 6.881, 1.087], [3.184, 5.5, 8.099], [3.812, 1.805, 8.337], [11.049, 10.969, 7.065], [2.965, 10.061, 1.892], [2.368, 2.573, 1.787], [7.421, 1.239, 6.537], [1.996, 5.838, 4.505], [7.217, 3.159, 0.634], [5.61, 0.069, 3.254], [13.552, 5.294, 13.462], [9.682, 10.211, 15.01], [1.084, 11.73, 6.892], [8.228, 8.343, 7.401], [11.534, 8.475, 10.778], [9.297, 7.255, 13.071], [14.196, 1.188, 4.775], [0.19, 0.268, 7.864], [13.77, 9.628, 6.98], [12.168, 11.446, 3.193], [3.278, 12.058, 13.327], [7.596, 13.94, 5.305], [11.243, 7.792, 5.036], [10.979, 3.423, 6.351], [3.723, 12.865, 7.142], [8.98, 2.432, 2.81]]}}, "run_times": ["melt and quench on a learned NEP in LAMMPS, and an anneal on PET-MAD-S 1.6, 6 runs (100 atoms): 606 to 1,105 s each on 4 vCPUs (AMD EPYC, Intel Xeon).", "r²SCAN+rVV10 relaxation in VASP, 6 runs (100 atoms): 718 to 5,359 s each on 16 vCPUs (AMD EPYC, Intel Xeon).", "a step, with no result, 3 runs: 61 to 145 s each on 16 vCPUs (AMD EPYC, Intel Xeon).", "r²SCAN+rVV10 elastic constants in VASP, 5 runs (100 atoms): 1,335 to 2,289 s each on 16 vCPUs (AMD EPYC).", "HSE06 levels in VASP, 3 runs (100 atoms): 166 to 254 s each on 16 vCPUs (AMD EPYC, Intel Xeon).", "r²SCAN optical spectrum in VASP, 3 runs (100 atoms): 735 to 1,233 s each on 16 vCPUs (AMD EPYC)."]}